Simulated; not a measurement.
{"formula": "RuP4", "space_group": "P-1", "property": "Raman spectrum", "method": {"name": "harmonic modes at Γ, from force constants, Born charges and Raman tensors by perturbation theory in r²SCAN, with Placzek's formula for a powder's areas at 532 nm and 300 K, off resonance", "program": "The DFT code, with our own scripts for the modes, their symmetries and their areas", "known_error": "In our tests on 40 insulators, half of 110 measured Raman lines were met within 1.4%, and nine in ten within 7%; the line of largest area was the one that is measured strongest in 8 of 10 crystals (whose spectra we took from memory), and no efficiency was set against a measured one."}, "notes": ["Strongest means of largest area. Widths aren't calculated, and a narrow line may stand taller.", "Only a few kinds of bond are examined in naming a mode's motion, so it may also stretch others.", "The remaining notes are on the crystal's structure and ground state.", "The gap in r²SCAN is typically 20 to 30% too narrow, by our tests."], "caution": "Some of these results are doubtful; see the notes after them.", "values": {"lines_allowed_by_symmetry": 21, "strongest_line_cm-1": 218, "strongest_line_percent_of_area": 13, "strongest_line_efficiency_1e-9_per_cm_per_sr": 1600, "total_efficiency_1e-9_per_cm_per_sr": 12000, "lines": [{"frequency_cm-1": 184, "symmetry": "Ag", "area_percent_of_strongest": 11, "kinetic_energy_and_motion": "Ru 75%, P 25%"}, {"frequency_cm-1": 188, "symmetry": "Ag", "area_percent_of_strongest": 27, "kinetic_energy_and_motion": "Ru 58%, P 42%"}, {"frequency_cm-1": 218, "symmetry": "Ag", "area_percent_of_strongest": 100, "kinetic_energy_and_motion": "Ru 60%, P 40%"}, {"frequency_cm-1": 236, "symmetry": "Ag", "area_percent_of_strongest": 11, "kinetic_energy_and_motion": "P 69%, Ru 31%"}, {"frequency_cm-1": 236, "symmetry": "Ag", "area_percent_of_strongest": 23, "kinetic_energy_and_motion": "P 83%, Ru 17%"}, {"frequency_cm-1": 259, "symmetry": "Ag", "area_percent_of_strongest": 41, "kinetic_energy_and_motion": "P 83%, Ru 17%"}, {"frequency_cm-1": 276, "symmetry": "Ag", "area_percent_of_strongest": 64, "kinetic_energy_and_motion": "P 92%"}, {"frequency_cm-1": 308, "symmetry": "Ag", "area_percent_of_strongest": 79, "kinetic_energy_and_motion": "P 87%"}, {"frequency_cm-1": 328, "symmetry": "Ag", "area_percent_of_strongest": 30, "kinetic_energy_and_motion": "P 90%"}, {"frequency_cm-1": 340, "symmetry": "Ag", "area_percent_of_strongest": 41, "kinetic_energy_and_motion": "P 99%"}, {"frequency_cm-1": 366, "symmetry": "Ag", "area_percent_of_strongest": 15, "kinetic_energy_and_motion": "P 95%"}, {"frequency_cm-1": 386, "symmetry": "Ag", "area_percent_of_strongest": 18, "kinetic_energy_and_motion": "P 99%"}, {"frequency_cm-1": 394, "symmetry": "Ag", "area_percent_of_strongest": 37, "kinetic_energy_and_motion": "P 100%; stretches P–P"}, {"frequency_cm-1": 409, "symmetry": "Ag", "area_percent_of_strongest": 25, "kinetic_energy_and_motion": "P 99%; stretches P–P"}, {"frequency_cm-1": 456, "symmetry": "Ag", "area_percent_of_strongest": 27, "kinetic_energy_and_motion": "P 99%; stretches P–P"}, {"frequency_cm-1": 469, "symmetry": "Ag", "area_percent_of_strongest": 14, "kinetic_energy_and_motion": "P 100%; stretches P–P"}, {"frequency_cm-1": 477, "symmetry": "Ag", "area_percent_of_strongest": 74, "kinetic_energy_and_motion": "P 99%; stretches P–P"}, {"frequency_cm-1": 481, "symmetry": "Ag", "area_percent_of_strongest": 36, "kinetic_energy_and_motion": "P 99%; stretches P–P"}, {"frequency_cm-1": 489, "symmetry": "Ag", "area_percent_of_strongest": 14, "kinetic_energy_and_motion": "P 100%; stretches P–P"}, {"frequency_cm-1": 518, "symmetry": "Ag", "area_percent_of_strongest": 22, "kinetic_energy_and_motion": "P 99%; stretches P–P"}, {"frequency_cm-1": 529, "symmetry": "Ag", "area_percent_of_strongest": 44, "kinetic_energy_and_motion": "P 100%; stretches P–P"}], "optical_modes_by_where_symmetry_allows_them": {"Raman": "21Ag", "infrared": "21Au"}, "mean_electronic_permittivity": 15.36}, "structure": {"cell": {"a": 4.732, "b": 7.17, "c": 7.548, "alpha": 111.1, "beta": 90.37, "gamma": 100.52}, "sites": [["Ru", "1a", 0, 0, 0], ["Ru", "2i", 0.0587, 0.6265, 0.3291], ["P", "2i", 0.1787, 0.1616, 0.7849], ["P", "2i", 0.2059, 0.7042, 0.8759], ["P", "2i", 0.273, 0.4272, 0.4508], ["P", "2i", 0.3409, 0.914, 0.5625], ["P", "2i", 0.3912, 0.1691, 0.2316], ["P", "2i", 0.4016, 0.6317, 0.0993]], "relaxed_in": "r²SCAN", "starting_structure": "a measured one from the Crystallography Open Database"}, "ground_state": {"method": "r²SCAN", "program": "dft", "energy_above_hull_meV_per_atom": 0, "magnetic_order": "none"}, "notes_on_the_results": {"notes": ["The line at 308 cm⁻¹ is 79% as strong as the strongest, so the calculation's error could make them change places.", "In the vibration at 218 cm⁻¹, with the largest move of an atom taken as 0.1 Å, the first-order changes of length include −0.02 to +0.04 Å for P–P (2.16 to 2.30 Å long, and changing most at 2.20) and −0.06 to +0.05 Å for Ru–P (2.32 to 2.42 Å long, and changing most at 2.42).", "For the three strongest lines, the sites with at least 15% of the kinetic energy are: Ru2 (60%) in the Ag line at 218 cm⁻¹; P6 (32%), P2 (25%) and P1 (16%) in the Ag line at 308 cm⁻¹; P1 (30%), P6 (29%) and P4 (18%) in the Ag line at 477 cm⁻¹. An element's sites are numbered in the structure's order.", "With a least direct gap of only 1.50 eV in r²SCAN, the Raman strengths are rough, and in our test a gap of 1.2 eV gave ZnO the wrong strongest line. They grow fast as a gap narrows, so any error in the gap shows in them, and a laser of 2.33 eV that is near the real gap, or above it, gives other strengths, by resonance.", "A separate calculation of its harmonic spectrum, by frozen waves, found no imaginary mode at its own wavevectors."]}, "run_times": {"this_property": ["r²SCAN DFPT Γ-point phonons, permittivity and Born charges with their ground state (15 atoms, 72 k-points, 240-point k-mesh for the density and further k-points of its own for the field's response): 2.2 min on 16 vCPUs (AMD EPYC).", "r²SCAN DFPT Raman tensors and χ⁽²⁾ with their ground state (15 atoms, 60 k-points, 240-point k-mesh for the density and further k-points of its own for the field's response): 9.4 min on 16 vCPUs (Intel Xeon).", "Together these used 3.1 vCPU-hours."]}}